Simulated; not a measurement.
{"formula": "VGaAsO", "space_group": "P4/nmm", "property": "altermagnetism and spin splitting", "method": {"name": "r²SCAN", "program": "dft", "known_error": "Its classing of a given order agreed with a second analysis for all 137 antiferromagnets in our tests, so it is as sure as the calculated order and structure."}, "notes": ["These values belong to the calculated collinear order, which may well not be the real one, and another order would have others.", "In the calculated order, spins are opposed in half of the V–V pairs at 2.93 Å and in all at 4.11 Å. The real crystal's pattern can be another.", "The remaining notes are on the crystal's structure and ground state.", "r²SCAN can give a metal moments that are too large, or that the real one lacks, and can choose the wrong order."], "caution": "The crystal's structure or ground state is in some doubt; see the notes after the results.", "structure": {"origin_choice": 2, "cell": {"a": 4.105, "c": 8.451}, "sites": [["V", "2c", 0.25, 0.25, 0.5255], ["Ga", "2a", 0.75, 0.25, 0], ["As", "2c", 0.25, 0.25, 0.8294], ["O", "2b", 0.75, 0.25, 0.5]], "relaxed_in": "r²SCAN", "starting_structure": "a calculated one from the Open Quantum Materials Database"}, "values": {"is_altermagnet": false, "largest_spin_moment_within_a_sphere_μB": 1.82}, "ground_state": {"method": "r²SCAN", "program": "dft", "energy_above_hull_meV_per_atom": 341, "magnetic_order": "antiferromagnetic"}, "notes_on_the_results": {"notes": ["It isn't an altermagnet, since a translation takes one spin's atoms to the other's, which makes the two spins' bands the same at every k-point. None of the orders that were searched is one.", "The remaining notes are on the crystal's structure and ground state.", "The crystal's relaxation moved far from the starting structure.", "In its magnetic order, a distortion strains the crystal by up to 0.4%, which is averaged out in the structure that is given."]}}